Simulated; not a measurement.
{"formula": "Y2TaIr4Ga3", "space_group": "P-4m2", "property": "plasma frequency and Fermi velocity", "method": {"name": "r²SCAN", "program": "The DFT code and BoltzTraP2 26.3.1", "known_error": "In our tests on 28 metals, its plasma frequencies missed the measured ones by 13% in the median and were mostly too high, most of all in the magnets Fe and FeSn, at 1.7 and 2.6 times the measured."}, "notes": ["BoltzTraP2 interpolated the bands from 276 irreducible k-points. The sums over the Fermi surface are at 300 K, without spin–orbit coupling. The plasma frequency is Drude's, unscreened. All electrons are taken to have one mean free path λ, which isn't calculated. Correlations that make electrons heavier are left out."], "structure": {"cell": {"a": 4.163, "c": 10.635}, "sites": [["Y", "2g", 0, 0.5, 0.2782], ["Ta", "1a", 0, 0, 0], ["Ir", "1c", 0.5, 0.5, 0.5], ["Ir", "1d", 0, 0, 0.5], ["Ir", "2g", 0, 0.5, 0.86], ["Ga", "1b", 0.5, 0.5, 0], ["Ga", "2g", 0, 0.5, 0.6262]], "relaxed_in": "r²SCAN", "starting_structure": "a calculated one from the Alexandria database"}, "values": {"plasma_frequency_eV": 3.05, "rms_fermi_velocity_1e5_m_per_s": 3.48, "resistivity_times_mean_free_path_1e-16_ohm_m2": 18.9, "lowest_plasma_frequency_eV": 2.46, "highest_plasma_frequency_eV": 3.3, "resistivity_times_mean_free_path_along_best_axis_1e-16_ohm_m2": 15.9, "resistivity_times_mean_free_path_along_worst_axis_1e-16_ohm_m2": 30.5}, "ground_state": {"method": "r²SCAN", "program": "dft", "energy_above_hull_meV_per_atom": 60, "magnetic_order": "none"}, "notes_on_the_results": {"notes": ["The plasma frequency is 3.30 eV in the ab plane and 2.46 along c, with a root mean square of 3.05. On their own k-mesh, these sums have 0.54 states per eV and atom at the Fermi level.", "The resistivity times λ is 15.9 × 10⁻¹⁶ Ω m² in the ab plane and 30.5 along c, with a harmonic mean of 18.9."]}, "run_times": {"this_property": ["r²SCAN single point with band energies (10 atoms, 256 k-points, bands at 50 k-points): 31 s on 4 vCPUs (Intel Xeon).", "r²SCAN single point with band energies, 4 runs (10 atoms, 256 k-points): from 10 s (bands at 276 k-points) to 22 s (bands at 126 k-points) on 16 vCPUs, summing to 64 s.", "BoltzTraP2, band interpolation and Boltzmann transport, 3 runs (10 atoms): from 3 s (9 bands, 50 irreducible k-points) to 4 s (10 bands, 276 irreducible k-points) on 4 vCPUs (AMD EPYC), summing to 11 s.", "Together these used 20 vCPU-minutes."]}}